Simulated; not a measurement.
{"material": "amorphous Sn₅₀Si₃₀Ge₂₀ oxide", "nominal_atomic_percent": {"Ge": 6.67, "O": 66.67, "Si": 10.0, "Sn": 16.67}, "how_its_cells_were_made": "The learned potential PET-MAD-S 1.6 cooled 6 melts of about 100 atoms (starting temperature 3600 to 4100 K) at 80 to 90 K/ps, with its pressure corrected to DFT's, to 45% of their starting temperature, and then to 300 K in a few ps. VASP, in r²SCAN+rVV10 without spin, then relaxed each glass's atoms and volume at 0 K. Springs kept the hot anions from pairing. So fast a quench leaves more disorder than a real glass has, and the composition may really crystallise or unmix.", "cell": "Number 6 of 6. One cell's values scatter about the glass's.", "atoms_in_the_cell": {"Ge": 6, "O": 66, "Si": 10, "Sn": 17}, "structure": {"method": "A learned potential's quench, last relaxed in r²SCAN+rVV10 by our DFT code.", "cubic_cell_side_angstrom": 10.864, "positions_angstrom": {"Ge": [[4.22, 6.18, 1.11], [9.63, 0.19, 4.45], [1.18, 5.58, 9.77], [1.89, 1.32, 2.49], [9.24, 2.29, 6.67], [5.22, 5.05, 3.41]], "O": [[6.43, 5.24, 4.93], [1.13, 1.74, 9.09], [2.19, 0.37, 7.29], [5.16, 1.69, 0.86], [7.29, 1.53, 10.08], [3.33, 3.8, 7.49], [4.99, 5.15, 10.82], [0.07, 2.42, 6.29], [0.8, 5.44, 3.48], [3.99, 7.01, 6.77], [9.49, 7.48, 1.06], [1.4, 10.46, 2.56], [9.01, 5.16, 2.04], [6.79, 7.13, 10.83], [7.66, 6.16, 7.22], [4.73, 10.27, 7.26], [9.85, 0.99, 2.91], [8.09, 4.7, 10.01], [9.13, 5.59, 4.97], [2.33, 3.69, 10.24], [3.42, 7.51, 0.3], [8.26, 2.64, 1.42], [10.3, 9.94, 8.55], [1.7, 1.49, 0.75], [4.93, 2.39, 9.21], [5.55, 3.12, 6.08], [9.12, 1.94, 8.37], [0.68, 9.7, 10.84], [3.11, 9.48, 5.44], [2.98, 9.68, 9.85], [3.78, 1.3, 5.59], [5.46, 5.21, 8.27], [1.72, 7.47, 5.21], [10.29, 7.69, 3.98], [8.17, 3.42, 4.0], [0.23, 10.33, 5.11], [3.91, 5.57, 4.65], [5.95, 1.19, 4.06], [8.56, 9.71, 10.77], [8.7, 0.93, 5.72], [8.22, 3.68, 6.55], [1.48, 7.93, 2.28], [7.27, 10.13, 8.01], [7.66, 7.4, 3.45], [10.43, 6.83, 7.0], [3.49, 1.18, 3.03], [1.22, 5.54, 0.67], [2.86, 5.91, 9.13], [4.42, 3.35, 3.83], [6.93, 10.51, 1.85], [8.67, 9.73, 3.82], [5.39, 6.66, 2.39], [1.55, 4.56, 5.72], [1.29, 2.72, 3.33], [8.51, 8.25, 5.93], [6.61, 4.57, 2.28], [0.62, 7.24, 9.64], [5.42, 10.72, 9.79], [3.55, 4.98, 2.23], [4.12, 9.61, 1.89], [0.45, 4.61, 8.48], [10.72, 3.44, 10.84], [5.43, 8.26, 8.79], [9.68, 1.09, 10.72], [2.19, 8.51, 7.69], [8.69, 7.67, 8.78]], "Si": [[1.18, 2.57, 10.54], [8.08, 3.85, 2.46], [2.84, 8.04, 6.27], [7.94, 4.54, 5.21], [3.48, 10.83, 6.42], [5.65, 1.4, 10.24], [8.72, 8.2, 4.33], [5.75, 9.85, 8.47], [8.88, 7.24, 7.17], [4.99, 2.16, 4.9]], "Sn": [[5.17, 0.38, 2.35], [1.13, 9.02, 3.97], [4.79, 5.0, 6.41], [1.43, 3.27, 7.41], [3.5, 7.81, 9.08], [1.34, 10.5, 8.93], [7.07, 6.16, 9.14], [8.87, 2.96, 10.29], [2.43, 4.25, 3.82], [7.53, 6.64, 1.67], [10.02, 8.44, 10.16], [4.09, 4.13, 9.39], [2.43, 9.29, 0.99], [8.62, 0.11, 9.16], [8.62, 0.43, 1.43], [0.17, 6.01, 5.33], [0.04, 6.4, 1.94]]}}, "density": {"method": "The volume that VASP's r²SCAN+rVV10 gave after the learned potential's quench.", "known_error": "It was 4% from the measured density (root mean square) in 45 oxide glasses and dense films.", "g_per_cm3": 4.91}, "thermal_conductivity": {"method": "Calculated by the harmonic theory of Allen and Feldman, in r²SCAN+rVV10 without spin, by our plane-wave PAW DFT code. That relaxed the cell's atoms again at its volume, to 0.003 eV/Å, and found its force constants by perturbation theory, at 500 eV and Γ. They were interpolated to 4×4×4 wavevectors, with the long-ranged forces of the Born charges. A mode's diffusivity sums its couplings to the others by the heat flux, and we gave that sum's delta function a Gaussian's standard deviation of 1.3 meV, which is four spacings of the lower half of the modes. The modes have Bose–Einstein statistics, and the structure is frozen at every temperature. Anharmonicity, the long free paths of sound waves, any electrons' heat and a film's interfaces are left out.", "known_error": "It usually reads low, and it failed its check on films. For about 55 bulk oxide glasses at room temperature, it gave a median 0.8 of the measured value, and 0.65 to 1.1 for eight in ten. About a quarter of those were measured as diffusivities, which we multiplied by our own heat capacities. For 19 oxide and nitride films the median was 0.8 too, but that range was 0.5 to 1.6, and it predicted the changes between one laboratory's films no better than assuming none. In–Zn and In–Ga–Zn oxides read 0.45 to 0.75, and no oxide of Hf or Zr could be checked. Other temperatures are nearly unchecked, and the cold values can be much lower still, as Si₃N₄'s was at 100 K.", "at_300_k_w_per_m_k": 0.668, "along_x_y_and_z_at_300_k_w_per_m_k": [0.622, 0.66, 0.72], "by_temperature_w_per_m_k": {"100 K": 0.381, "150 K": 0.499, "200 K": 0.576, "250 K": 0.63, "300 K": 0.668, "400 K": 0.716, "500 K": 0.745, "600 K": 0.763}}, "dielectric_response": {"method": "Perturbation theory in r²SCAN+rVV10 by our DFT code, on a shifted 2×2×2 mesh, with the ions' part from the harmonic modes at Γ. One soft mode can dominate that part in a cell.", "known_error": "These weren't themselves checked against measurements. In 356 oxide cells both constants were a median 2% above those of a method in VASP, whose static constant erred by about 25% against measured oxides. That one was 1.6 to 1.8 times too high for five of nine films with much La or Zr, and only 0.4 to 0.6 of the four highest measured constants, those of Nb₂O₅, SrTa₂O₆, LaLuO₃ and a bismuth borate.", "electronic_dielectric_constant": 3.41, "static_dielectric_constant": 12.1, "mean_born_charges_e": {"Ge": 3.5, "O": -1.86, "Si": 3.42, "Sn": 3.97}}, "run_times": ["r²SCAN+rVV10 relaxation, perturbation theory with a field and Allen–Feldman sums in our DFT code (99 atoms): 406 s on 16 vCPUs (AMD EPYC)."]}